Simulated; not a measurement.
{"formula": "La5MgIn6", "space_group": "Immm", "property": "relaxed structure and formation energy", "method": {"name": "r²SCAN", "program": "dft", "known_error": "On alloys and other crystals with few anions or none in our tests, it missed measured formation enthalpies by 0.05 eV per atom and volumes by 1.5% on average. Its competing phases and elements may have used any of our builds. Put on one zero, their energies agreed within 0.13 meV per atom in nine of ten, but about one magnetic run in fifty ended in another state."}, "notes": ["The hull is built from a list of measured and predicted phases of these elements, in the same method. Most of those were relaxed by a learned potential and then loosely by DFT, which in a few left the potential's cell as it was.", "The states at the Fermi level are averaged over about 0.1 eV.", "A label such as La1 counts that element's sites, in the structure's order.", "The formation energy is relative to double hcp La, hcp Mg and tetragonal In.", "Our list of phases has no other structure of this formula, so none was compared."], "values": {"formation_energy_eV_per_atom": -0.565, "energy_above_hull_meV_per_atom": 74, "cohesive_energy_eV_per_atom": 3.55, "band_gap_eV": 0.0, "states_at_fermi_level_per_eV_per_atom": 0.58, "unenhanced_sommerfeld_coefficient_mJ_per_K2_per_mol_of_atoms": 1.37, "density_g_per_cm3": 6.61, "volume_Å3_per_atom": 29.48, "magnetic_order": "none", "dimensions_of_bonding": 3, "is_polar": false, "nearest_neighbours_Å": {"Mg–In": 3.1, "La–In": 3.3}, "neighbours": {"La1": "8 In (4 at 3.31 and 4 at 3.53 Å) and 4 La at 3.85 Å", "La2": "8 In (4 at 3.30, 2 at 3.39 and 2 at 3.48 Å) and 4 La (2 at 3.81 and 2 at 3.88 Å)", "La3": "8 In (2 at 3.47, 4 at 3.48 and 2 at 3.50 Å) and 6 La (2 at 3.81, 2 at 3.85 and 2 at 3.88 Å)", "Mg": "8 In (4 at 3.10 and 4 at 3.23 Å) [cube]", "In1": "2 Mg at 3.23 Å, 1 In at 3.35 Å and 6 La (2 at 3.39, 2 at 3.47 and 2 at 3.53 Å)", "In2": "1 Mg at 3.10 Å, 7 La at 3.30 to 3.50 Å and 1 In at 3.53 Å"}, "shortest_distances_of_other_pairs_Å": {"La–Mg": 3.88}, "lowest_mixture_of_other_formulas": [{"formula": "LaIn", "space_group": "I4/mmm", "share_of_atoms": 0.417, "formation_energy_eV_per_atom": -0.66, "structure_is_from": "our own calculations"}, {"formula": "La3In5", "space_group": "Cmcm", "share_of_atoms": 0.333, "formation_energy_eV_per_atom": -0.686, "structure_is_by_analogy": true}, {"formula": "LaMgIn", "space_group": "P-62m", "share_of_atoms": 0.25, "formation_energy_eV_per_atom": -0.542, "structure_is_by_analogy": true}], "energy_above_that_mixture_meV_per_atom": 74}, "structure": {"cell": {"a": 5.525, "b": 7.752, "c": 16.517}, "sites": [["La", "2a", 0, 0, 0], ["La", "4i", 0, 0, 0.3215], ["La", "4j", 0.5, 0, 0.1624], ["Mg", "2d", 0.5, 0, 0.5], ["In", "4h", 0, 0.2158, 0.5], ["In", "8l", 0, 0.2724, 0.1544]], "relaxed_in": "r²SCAN", "before_relaxation": {"source": "a calculated one from the Alexandria database", "space_group": "Immm", "cell": {"a": 5.486, "b": 7.825, "c": 16.537}, "sites": [["La", "2a", 0, 0, 0], ["La", "4i", 0, 0, 0.3264], ["La", "4j", 0.5, 0, 0.1643], ["Mg", "2d", 0.5, 0, 0.5], ["In", "4h", 0, 0.2239, 0.5], ["In", "8l", 0, 0.2664, 0.1562]]}}, "notes_on_the_results": {"notes": ["DFT reaches this structure both by itself and after a learned potential has taken the relaxation's first steps. No distortion of lower symmetry was looked for, except any that an order of spins or orbitals brings, so the crystal may be unstable against one.", "No lower state came from starting with parallel or opposed spins. The first, coarse run had moments, which died in the relaxation."]}, "run_times": {"relaxation_and_ground_state": ["The learned potential PET-MAD, first guess at the structure, which DFT may not use (12 atoms): 13 s on 4 vCPUs (AMD EPYC).", "r²SCAN single point, 4 runs (12 atoms): from 13 s (24 k-points, spin-polarised) to 34 s (128 k-points, light settings) on 4 vCPUs, summing to 79 s.", "r²SCAN single point, 9 runs: from 7 s (12 atoms, 243 k-points) to 40 s (24 atoms, 64 k-points, spin-polarised, light settings) on 16 vCPUs, summing to 2.8 min.", "r²SCAN relaxation, 3 runs (12 atoms, 120 k-points, 6 steps): from 11 s to 49 s (spin-polarised) on 16 vCPUs, summing to 87 s.", "r²SCAN relaxation (12 atoms, 48 k-points, 3 steps): 35 s on 4 vCPUs (Intel Xeon).", "r²SCAN single point with band energies (12 atoms, 135 k-points, bands at 110 k-points): 26 s on 16 vCPUs (Intel Xeon).", "Together these used 83 vCPU-minutes."]}}